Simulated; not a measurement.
{"material": "amorphous Ga₀.₆Si₀.₄O₁.₄₆N₀.₁₆ on GaN", "family": "amorphous insulators on GaN and silicon carbide", "design": {"channel": "GaN", "host": "Ga", "guest": "Si", "share": 0.4, "nitrogen": 0.1}, "what": "one periodic stack of amorphous Ga₀.₆Si₀.₄O₁.₄₆N₀.₁₆ and GaN(0001), with two interfaces", "formula": "Ga150H18N130O79Si20", "method": "Quenched from the melt with the learned potential PET-MAD, and partly relaxed in r²SCAN with the channel's inner planes held. The barriers use this stack's line-up, HSE06 edges for the channel, and dielectric-dependent PBE0 edges for the vibrating glass. The channel is two mirrored halves, whose backs are capped with hydrogen and face each other across a gap.", "check_against_measurements": {"summary": "Barriers for holes were compared with 18 photoemission values from three groups, mostly of simple oxides on GaN. A change of insulator within one group's values was 0.63 eV off, against 1.03 eV for predicting no change, but among the metal oxides alone it was hardly better than predicting no change. Barriers for electrons failed the same check (1.6 eV off, no better than no change), and oxynitrides, the interface's own dipole and the other properties are unchecked.", "properties": {"barrier for holes": {"bar": "missed, with an error in a change of 0.63 eV, where 0.5 was allowed and predicting no change gives 1.03", "least_change_taken_as_resolved": "0.65 eV"}}, "failed": {"barrier for electrons": "an error in a change of 1.63 eV, against a bar of 0.50 and 1.60 for predicting no change"}}, "known_limit": "Against 12 measured cases on GaN and SiC, ten of this method's conduction edges were within about 0.8 eV, as often high as low. MgO's was about 3 eV too low, and that of an oxide of Al and Ti 1.5 eV too high. So a change in the barrier for electrons between insulators was no better than predicting none.", "caveats": ["By our own rule, a cell is partly crystallised if its cations' strongest Bragg peak is over half a perfect crystal's. Glassy ones have 0.15 to 0.4 of it, and some lie between.", "The hybrid's gaps of these glasses can miss those of real films by about 2 eV either way. Silica's is 9.9 eV against a measured 8.9 (Afanas'ev and Stesmans, 2000), and MgO's barriers on GaN are 2.3 eV for holes and 0.1 for electrons, against a measured 1.2 and 2.8 (Supardan and colleagues, 2019)."], "against_photoemission": "This very pair wasn't compared. In the check's Ga₂O₃ on GaN, the insulator's conduction edge over the channel's valence edge is 0.38 eV below one group's measured value, and the barrier for holes is within 0.1 eV of one group's measured value. Nitrogen moves the valence edge, and this design may miss by another amount.", "quench_ps": 13.8, "partly_crystallised": false, "strongest_bragg_peak_of_the_cations": 0.216, "barriers_ev": {"electrons": 1.748, "holes": 0.81}, "r2scan_gap_at_one_k_point_ev": 1.243, "largest_force_left_ev_angstrom": 0.089, "structure_from_learned_potential": {"lattice_angstrom": [[9.567, 5.524, 0.0], [-9.567, 5.524, 0.0], [0.0, 0.0, 47.829]], "sites_fractional": [["Ga", 0.0008, 0.4991, 0.5856], ["Ga", 0.1756, 0.8343, 0.5884], ["Ga", 0.0011, 0.0014, 0.5866], ["Ga", 0.1666, 0.3347, 0.5836], ["Ga", 0.3305, 0.6624, 0.5864], ["Ga", 0.3327, 0.166, 0.5843], ["Ga", 0.5049, 0.5013, 0.5851], ["Ga", 0.6736, 0.8306, 0.5863], ["Ga", 0.5077, 0.0004, 0.5889], ["Ga", 0.6652, 0.3311, 0.5845], ["Ga", 0.8317, 0.661, 0.5855], ["Ga", 0.8346, 0.1678, 0.5875], ["N", 0.1677, 0.6672, 0.5724], ["N", 0.3424, 0.0039, 0.5735], ["N", 0.1659, 0.1655, 0.5723], ["N", 0.3363, 0.4996, 0.573], ["N", 0.503, 0.8309, 0.5751], ["N", 0.4989, 0.3322, 0.5723], ["N", 0.6683, 0.665, 0.5714], ["N", 0.8356, 0.0007, 0.5735], ["N", 0.6674, 0.1644, 0.5733], ["N", 0.8333, 0.4965, 0.5718], ["N", 0.0036, 0.8333, 0.5756], ["N", 0.9992, 0.3301, 0.5722], ["Ga", 0.1666, 0.667, 0.5322], ["Ga", 0.335, 0.0001, 0.5326], ["Ga", 0.1662, 0.1661, 0.5316], ["Ga", 0.3342, 0.5006, 0.5319], ["Ga", 0.5005, 0.8333, 0.5331], ["Ga", 0.5001, 0.3334, 0.5317], ["Ga", 0.667, 0.6667, 0.5315], ["Ga", 0.8337, 0.0004, 0.5325], ["Ga", 0.6664, 0.1656, 0.5325], ["Ga", 0.8337, 0.4997, 0.5317], ["Ga", 0.001, 0.8333, 0.5332], ["Ga", 0.9989, 0.3326, 0.5318], ["N", 0.0, 0.5, 0.5189], ["N", 0.1667, 0.8333, 0.5189], ["N", 0.0, 0.0, 0.5189], ["N", 0.1667, 0.3333, 0.5189], ["N", 0.3333, 0.6667, 0.5189], ["N", 0.3333, 0.1667, 0.5189], ["N", 0.5, 0.5, 0.5189], ["N", 0.6667, 0.8333, 0.5189], ["N", 0.5, 0.0, 0.5189], ["N", 0.6667, 0.3333, 0.5189], ["N", 0.8333, 0.6667, 0.5189], ["N", 0.8333, 0.1667, 0.5189], ["Ga", 0.0, 0.5, 0.478], ["Ga", 0.1667, 0.8333, 0.478], ["Ga", 0.0, 0.0, 0.478], ["Ga", 0.1667, 0.3333, 0.478], ["Ga", 0.3333, 0.6667, 0.478], ["Ga", 0.3333, 0.1667, 0.478], ["Ga", 0.5, 0.5, 0.478], ["Ga", 0.6667, 0.8333, 0.478], ["Ga", 0.5, 0.0, 0.478], ["Ga", 0.6667, 0.3333, 0.478], ["Ga", 0.8333, 0.6667, 0.478], ["Ga", 0.8333, 0.1667, 0.478], ["N", 0.1667, 0.6667, 0.4646], ["N", 0.3333, 1.0, 0.4646], ["N", 0.1667, 0.1667, 0.4646], ["N", 0.3333, 0.5, 0.4646], ["N", 0.5, 0.8333, 0.4646], ["N", 0.5, 0.3333, 0.4646], ["N", 0.6667, 0.6667, 0.4646], ["N", 0.8333, 1.0, 0.4646], ["N", 0.6667, 0.1667, 0.4646], ["N", 0.8333, 0.5, 0.4646], ["N", 0.0, 0.8333, 0.4646], ["N", 1.0, 0.3333, 0.4646], ["Ga", 0.1667, 0.6667, 0.4237], ["Ga", 0.3333, 1.0, 0.4237], ["Ga", 0.1667, 0.1667, 0.4237], ["Ga", 0.3333, 0.5, 0.4237], ["Ga", 0.5, 0.8333, 0.4237], ["Ga", 0.5, 0.3333, 0.4237], ["Ga", 0.6667, 0.6667, 0.4237], ["Ga", 0.8333, 1.0, 0.4237], ["Ga", 0.6667, 0.1667, 0.4237], ["Ga", 0.8333, 0.5, 0.4237], ["Ga", 0.0, 0.8333, 0.4237], ["Ga", 1.0, 0.3333, 0.4237], ["N", 0.0, 0.5, 0.4103], ["N", 0.1667, 0.8333, 0.4103], ["N", 0.0, 0.0, 0.4103], ["N", 0.1667, 0.3333, 0.4103], ["N", 0.3333, 0.6667, 0.4103], ["N", 0.3333, 0.1667, 0.4103], ["N", 0.5, 0.5, 0.4103], ["N", 0.6667, 0.8333, 0.4103], ["N", 0.5, 0.0, 0.4103], ["N", 0.6667, 0.3333, 0.4103], ["N", 0.8333, 0.6667, 0.4103], ["N", 0.8333, 0.1667, 0.4103], ["Ga", 0.0, 0.5, 0.3694], ["Ga", 0.1667, 0.8333, 0.3694], ["Ga", 0.0, 0.0, 0.3694], ["Ga", 0.1667, 0.3333, 0.3694], ["Ga", 0.3333, 0.6667, 0.3694], ["Ga", 0.3333, 0.1667, 0.3694], ["Ga", 0.5, 0.5, 0.3694], ["Ga", 0.6667, 0.8333, 0.3694], ["Ga", 0.5, 0.0, 0.3694], ["Ga", 0.6667, 0.3333, 0.3694], ["Ga", 0.8333, 0.6667, 0.3694], ["Ga", 0.8333, 0.1667, 0.3694], ["N", 0.1667, 0.6667, 0.356], ["N", 0.3333, 1.0, 0.356], ["N", 0.1667, 0.1667, 0.356], ["N", 0.3333, 0.5, 0.356], ["N", 0.5, 0.8333, 0.356], ["N", 0.5, 0.3333, 0.356], ["N", 0.6667, 0.6667, 0.356], ["N", 0.8333, 1.0, 0.356], ["N", 0.6667, 0.1667, 0.356], ["N", 0.8333, 0.5, 0.356], ["N", 0.0, 0.8333, 0.356], ["N", 1.0, 0.3333, 0.356], ["H", 0.3333, 1.0, 0.3347], ["H", 0.1667, 0.1667, 0.3347], ["H", 0.3333, 0.5, 0.3347], ["H", 0.5, 0.8333, 0.3347], ["H", 0.6667, 0.6667, 0.3347], ["H", 0.6667, 0.1667, 0.3347], ["H", 0.8333, 0.5, 0.3347], ["H", 0.0, 0.8333, 0.3347], ["H", 1.0, 0.3333, 0.3347], ["Ga", 0.9957, 0.5018, 0.0028], ["Ga", 0.1643, 0.8341, 0.0012], ["Ga", 0.996, 0.0016, 0.0002], ["Ga", 0.1747, 0.3379, 0.997], ["Ga", 0.3254, 0.6648, 0.0005], ["Ga", 0.3304, 0.1651, 0.9952], ["Ga", 0.5045, 0.4996, 0.9999], ["Ga", 0.6635, 0.8329, 0.0013], ["Ga", 0.4917, 0.9965, 0.0017], ["Ga", 0.6657, 0.3348, 0.0032], ["Ga", 0.8343, 0.669, 0.0016], ["Ga", 0.8276, 0.1615, 1.0], ["N", 0.1655, 0.6672, 0.0153], ["N", 0.3302, 0.003, 0.0131], ["N", 0.1683, 0.1706, 0.0115], ["N", 0.3361, 0.5029, 0.0121], ["N", 0.4922, 0.8297, 0.0135], ["N", 0.4945, 0.3275, 0.0134], ["N", 0.6656, 0.6692, 0.0141], ["N", 0.8281, 0.0003, 0.0144], ["N", 0.6633, 0.1644, 0.0134], ["N", 0.8297, 0.5001, 0.0159], ["N", 0.9994, 0.8371, 0.0136], ["N", 0.0, 0.3302, 0.0102], ["Ga", 0.1674, 0.6675, 0.0552], ["Ga", 0.3328, 0.0015, 0.054], ["Ga", 0.1683, 0.1678, 0.0531], ["Ga", 0.3339, 0.5004, 0.0538], ["Ga", 0.4987, 0.8324, 0.0545], ["Ga", 0.498, 0.3317, 0.0541], ["Ga", 0.6663, 0.6668, 0.0545], ["Ga", 0.8329, 1.0, 0.0548], ["Ga", 0.6665, 0.1663, 0.0547], ["Ga", 0.8328, 0.5004, 0.0556], ["Ga", 1.0, 0.834, 0.0545], ["Ga", 0.0007, 0.3324, 0.0536], ["N", 0.0, 0.5, 0.0677], ["N", 0.1667, 0.8333, 0.0677], ["N", 0.0, 0.0, 0.0677], ["N", 0.1667, 0.3333, 0.0677], ["N", 0.3333, 0.6667, 0.0677], ["N", 0.3333, 0.1667, 0.0677], ["N", 0.5, 0.5, 0.0677], ["N", 0.6667, 0.8333, 0.0677], ["N", 0.5, 0.0, 0.0677], ["N", 0.6667, 0.3333, 0.0677], ["N", 0.8333, 0.6667, 0.0677], ["N", 0.8333, 0.1667, 0.0677], ["Ga", 0.0, 0.5, 0.1086], ["Ga", 0.1667, 0.8333, 0.1086], ["Ga", 0.0, 0.0, 0.1086], ["Ga", 0.1667, 0.3333, 0.1086], ["Ga", 0.3333, 0.6667, 0.1086], ["Ga", 0.3333, 0.1667, 0.1086], ["Ga", 0.5, 0.5, 0.1086], ["Ga", 0.6667, 0.8333, 0.1086], ["Ga", 0.5, 0.0, 0.1086], ["Ga", 0.6667, 0.3333, 0.1086], ["Ga", 0.8333, 0.6667, 0.1086], ["Ga", 0.8333, 0.1667, 0.1086], ["N", 0.1667, 0.6667, 0.122], ["N", 0.3333, 1.0, 0.122], ["N", 0.1667, 0.1667, 0.122], ["N", 0.3333, 0.5, 0.122], ["N", 0.5, 0.8333, 0.122], ["N", 0.5, 0.3333, 0.122], ["N", 0.6667, 0.6667, 0.122], ["N", 0.8333, 1.0, 0.122], ["N", 0.6667, 0.1667, 0.122], ["N", 0.8333, 0.5, 0.122], ["N", 0.0, 0.8333, 0.122], ["N", 1.0, 0.3333, 0.122], ["Ga", 0.1667, 0.6667, 0.1629], ["Ga", 0.3333, 1.0, 0.1629], ["Ga", 0.1667, 0.1667, 0.1629], ["Ga", 0.3333, 0.5, 0.1629], ["Ga", 0.5, 0.8333, 0.1629], ["Ga", 0.5, 0.3333, 0.1629], ["Ga", 0.6667, 0.6667, 0.1629], ["Ga", 0.8333, 1.0, 0.1629], ["Ga", 0.6667, 0.1667, 0.1629], ["Ga", 0.8333, 0.5, 0.1629], ["Ga", 0.0, 0.8333, 0.1629], ["Ga", 1.0, 0.3333, 0.1629], ["N", 0.0, 0.5, 0.1763], ["N", 0.1667, 0.8333, 0.1763], ["N", 0.0, 0.0, 0.1763], ["N", 0.1667, 0.3333, 0.1763], ["N", 0.3333, 0.6667, 0.1763], ["N", 0.3333, 0.1667, 0.1763], ["N", 0.5, 0.5, 0.1763], ["N", 0.6667, 0.8333, 0.1763], ["N", 0.5, 0.0, 0.1763], ["N", 0.6667, 0.3333, 0.1763], ["N", 0.8333, 0.6667, 0.1763], ["N", 0.8333, 0.1667, 0.1763], ["Ga", 0.0, 0.5, 0.2172], ["Ga", 0.1667, 0.8333, 0.2172], ["Ga", 0.0, 0.0, 0.2172], ["Ga", 0.1667, 0.3333, 0.2172], ["Ga", 0.3333, 0.6667, 0.2172], ["Ga", 0.3333, 0.1667, 0.2172], ["Ga", 0.5, 0.5, 0.2172], ["Ga", 0.6667, 0.8333, 0.2172], ["Ga", 0.5, 0.0, 0.2172], ["Ga", 0.6667, 0.3333, 0.2172], ["Ga", 0.8333, 0.6667, 0.2172], ["Ga", 0.8333, 0.1667, 0.2172], ["N", 0.1667, 0.6667, 0.2306], ["N", 0.3333, 1.0, 0.2306], ["N", 0.1667, 0.1667, 0.2306], ["N", 0.3333, 0.5, 0.2306], ["N", 0.5, 0.8333, 0.2306], ["N", 0.5, 0.3333, 0.2306], ["N", 0.6667, 0.6667, 0.2306], ["N", 0.8333, 1.0, 0.2306], ["N", 0.6667, 0.1667, 0.2306], ["N", 0.8333, 0.5, 0.2306], ["N", 0.0, 0.8333, 0.2306], ["N", 1.0, 0.3333, 0.2306], ["H", 0.3333, 1.0, 0.2519], ["H", 0.1667, 0.1667, 0.2519], ["H", 0.3333, 0.5, 0.2519], ["H", 0.5, 0.8333, 0.2519], ["H", 0.6667, 0.6667, 0.2519], ["H", 0.6667, 0.1667, 0.2519], ["H", 0.8333, 0.5, 0.2519], ["H", 0.0, 0.8333, 0.2519], ["H", 1.0, 0.3333, 0.2519], ["O", 0.7059, 0.5398, 0.8051], ["Ga", 0.7941, 0.0068, 0.7089], ["O", 0.0215, 0.8671, 0.7625], ["Ga", 0.8533, 0.5026, 0.7965], ["N", 0.374, 0.7853, 0.6775], ["Ga", 0.2196, 0.1375, 0.8048], ["O", 0.8093, 0.4829, 0.6751], ["Si", 0.2141, 0.6762, 0.6917], ["O", 0.8198, 0.6543, 0.9639], ["O", 0.0817, 0.1833, 0.9171], ["O", 0.1603, 0.2143, 0.7744], ["Ga", 0.9858, 0.1745, 0.7956], ["Si", 0.8592, 0.7958, 0.882], ["O", 0.3186, 0.2103, 0.6232], ["Ga", 0.8718, 0.9278, 0.6542], ["Si", 0.7454, 0.2748, 0.9406], ["Ga", 0.5469, 0.7563, 0.9017], ["O", 0.9235, 0.912, 0.8572], ["N", 0.3207, 0.1493, 0.9553], ["Ga", 0.7399, 0.5044, 0.8477], ["O", 0.1572, 0.5879, 0.852], ["O", 0.6979, 0.5016, 0.9185], ["Si", 0.6914, 0.0745, 0.6488], ["O", 0.7282, 0.8055, 0.6221], ["Ga", 0.8156, 0.2874, 0.7413], ["Si", 0.6857, 0.6683, 0.7922], ["O", 0.6678, 0.3084, 0.7264], ["Ga", 0.4969, 0.3358, 0.6402], ["Ga", 0.5079, 0.195, 0.7471], ["O", 0.2193, 0.6559, 0.7245], ["O", 0.8983, 0.348, 0.9296], ["O", 0.2219, 0.7832, 0.7777], ["Ga", 0.114, 0.3858, 0.7121], ["O", 0.4034, 0.2718, 0.7551], ["O", 0.6005, 0.8357, 0.7176], ["Si", 0.8836, 0.8056, 0.7422], ["O", 0.7439, 0.1363, 0.9587], ["O", 0.1647, 0.3347, 0.6239], ["O", 0.3986, 0.7618, 0.8782], ["N", 0.866, 0.228, 0.8773], ["Ga", 0.5663, 0.3499, 0.8993], ["O", 0.7884, 0.33, 0.7784], ["Ga", 0.1392, 0.5959, 0.759], ["N", 0.0217, 0.7892, 0.8178], ["O", 0.6814, 0.1803, 0.6701], ["O", 0.3705, 0.5252, 0.8602], ["O", 0.2356, 0.8745, 0.624], ["Si", 0.9353, 0.8799, 0.8247], ["Ga", 0.394, 0.371, 0.8588], ["Ga", 0.8277, 0.4655, 0.6374], ["O", 0.1605, 0.5046, 0.6799], ["O", 0.9951, 0.539, 0.9665], ["Si", 0.7138, 0.1772, 0.7963], ["O", 0.7882, 0.6046, 0.6225], ["Ga", 0.1229, 0.8258, 0.9044], ["O", 0.198, 0.2255, 0.6694], ["Si", 0.3185, 0.6312, 0.8519], ["O", 0.6132, 0.9446, 0.9153], ["Ga", 0.9046, 0.3203, 0.8424], ["O", 0.3922, 0.72, 0.8234], ["O", 0.2599, 0.388, 0.7296], ["O", 0.8015, 0.1053, 0.7843], ["Si", 0.098, 0.1237, 0.6952], ["O", 0.249, 0.9986, 0.7917], ["O", 0.961, 0.0289, 0.9648], ["O", 0.8804, 0.9414, 0.7313], ["O", 0.6468, 0.8577, 0.9639], ["Si", 0.413, 0.6856, 0.791], ["O", 0.7188, 0.1968, 0.8288], ["O", 0.874, 0.6651, 0.869], ["O", 0.5249, 0.6306, 0.7917], ["O", 0.5338, 0.5077, 0.6241], ["Ga", 0.5505, 0.9338, 0.7396], ["O", 0.7027, 0.3643, 0.9632], ["N", 0.6055, 0.2041, 0.917], ["O", 0.175, 0.4588, 0.9115], ["Ga", 0.3833, 0.9524, 0.7791], ["O", 0.0313, 0.0518, 0.6262], ["Si", 0.1237, 0.6634, 0.9509], ["N", 0.7307, 0.9651, 0.6693], ["Si", 0.1728, 0.1989, 0.6366], ["O", 0.1895, 0.1296, 0.7218], ["Ga", 0.0024, 0.3023, 0.9059], ["O", 0.0011, 0.4088, 0.7376], ["Ga", 0.5439, 0.7833, 0.681], ["Ga", 0.6561, 0.3135, 0.6875], ["Ga", 0.2679, 0.2563, 0.9325], ["Ga", 0.4226, 0.0812, 0.9368], ["O", 0.5552, 0.1235, 0.7832], ["Ga", 0.3479, 0.8282, 0.6418], ["Si", 0.6221, 0.971, 0.9488], ["O", 0.5665, 0.6489, 0.6646], ["O", 0.3047, 0.6467, 0.6248], ["Si", 0.2556, 0.2565, 0.7452], ["O", 0.5438, 0.4828, 0.9635], ["O", 0.6468, 0.3228, 0.6235], ["O", 0.9982, 0.1934, 0.7021], ["O", 0.4847, 0.9794, 0.9612], ["N", 0.9783, 0.8612, 0.909], ["O", 0.26, 0.6313, 0.9591], ["O", 0.0983, 0.7091, 0.6789], ["Ga", 0.9962, 0.0031, 0.9304], ["O", 0.0184, 0.0345, 0.81], ["O", 0.2529, 0.3893, 0.9577], ["Si", 0.6922, 0.516, 0.9512], ["O", 0.2809, 0.2423, 0.8345], ["O", 0.1729, 0.8171, 0.9634], ["O", 0.8119, 0.1435, 0.6252], ["O", 0.0277, 0.3201, 0.8172], ["O", 0.4414, 0.6194, 0.9259], ["O", 0.7462, 0.7044, 0.7612], ["O", 0.7036, 0.7637, 0.8895], ["Si", 0.367, 0.8981, 0.8792], ["Ga", 0.6746, 0.1349, 0.8843], ["N", 0.988, 0.4795, 0.6241], ["O", 0.7268, 0.1011, 0.7307], ["Si", 0.092, 0.8117, 0.7849], ["O", 0.5051, 0.0271, 0.8671], ["O", 0.2695, 0.5698, 0.7773], ["O", 0.1061, 0.6663, 0.9179], ["O", 0.4848, 0.8447, 0.7753], ["O", 0.3773, 0.3067, 0.9009], ["O", 0.4269, 0.0038, 0.7396], ["O", 0.8891, 0.7009, 0.7201], ["O", 0.0087, 0.9752, 0.6809], ["O", 0.5378, 0.9794, 0.6291], ["O", 0.7756, 0.8008, 0.8127], ["Si", 0.679, 0.6572, 0.6411], ["Ga", 0.9216, 0.678, 0.6851], ["Si", 0.2837, 0.5253, 0.9365], ["N", 0.5715, 0.3899, 0.862], ["Ga", 0.1433, 0.4909, 0.6406], ["O", 0.3276, 0.9392, 0.9104], ["O", 0.9907, 0.6206, 0.7733], ["N", 0.8919, 0.4872, 0.8344], ["Ga", 0.0489, 0.6723, 0.8447], ["O", 0.4985, 0.3075, 0.6764], ["O", 0.8235, 0.7414, 0.6628], ["O", 0.2049, 0.8384, 0.8676]]}, "structure_after_r2scan": {"lattice_angstrom": [[9.567, 5.524, 0.0], [-9.567, 5.524, 0.0], [0.0, 0.0, 47.829]], "sites_fractional": [["Ga", 0.001, 0.5002, 0.5863], ["Ga", 0.1758, 0.8353, 0.5885], ["Ga", 0.0018, 0.0029, 0.5871], ["Ga", 0.1668, 0.336, 0.5842], ["Ga", 0.3309, 0.6639, 0.5868], ["Ga", 0.3333, 0.1677, 0.5846], ["Ga", 0.5053, 0.5028, 0.5856], ["Ga", 0.6739, 0.8319, 0.5866], ["Ga", 0.5081, 0.0018, 0.5893], ["Ga", 0.666, 0.3324, 0.585], ["Ga", 0.8319, 0.6622, 0.586], ["Ga", 0.8345, 0.1683, 0.5878], ["N", 0.1681, 0.6679, 0.5725], ["N", 0.3428, 0.0055, 0.5737], ["N", 0.1667, 0.1672, 0.5725], ["N", 0.3368, 0.5007, 0.5732], ["N", 0.5034, 0.8324, 0.5752], ["N", 0.4997, 0.3339, 0.5725], ["N", 0.6688, 0.6663, 0.5716], ["N", 0.8362, 0.0017, 0.5736], ["N", 0.6678, 0.1657, 0.5735], ["N", 0.8337, 0.4979, 0.5721], ["N", 0.0038, 0.8346, 0.5757], ["N", 0.9995, 0.3312, 0.5725], ["Ga", 0.1665, 0.667, 0.5324], ["Ga", 0.3352, 0.0004, 0.5328], ["Ga", 0.1663, 0.1665, 0.5318], ["Ga", 0.3342, 0.5008, 0.5322], ["Ga", 0.5005, 0.8335, 0.5333], ["Ga", 0.5002, 0.3337, 0.5319], ["Ga", 0.6671, 0.6668, 0.5317], ["Ga", 0.8339, 0.0006, 0.5327], ["Ga", 0.6664, 0.1658, 0.5327], ["Ga", 0.8337, 0.4998, 0.532], ["Ga", 0.001, 0.8335, 0.5334], ["Ga", 0.9989, 0.3328, 0.5322], ["N", 0.0, 0.5, 0.5189], ["N", 0.1667, 0.8333, 0.5189], ["N", 0.0, 0.0, 0.5189], ["N", 0.1667, 0.3333, 0.5189], ["N", 0.3333, 0.6667, 0.5189], ["N", 0.3333, 0.1667, 0.5189], ["N", 0.5, 0.5, 0.5189], ["N", 0.6667, 0.8333, 0.5189], ["N", 0.5, 0.0, 0.5189], ["N", 0.6667, 0.3333, 0.5189], ["N", 0.8333, 0.6667, 0.5189], ["N", 0.8333, 0.1667, 0.5189], ["Ga", 0.0, 0.5, 0.478], ["Ga", 0.1667, 0.8333, 0.478], ["Ga", 0.0, 0.0, 0.478], ["Ga", 0.1667, 0.3333, 0.478], ["Ga", 0.3333, 0.6667, 0.478], ["Ga", 0.3333, 0.1667, 0.478], ["Ga", 0.5, 0.5, 0.478], ["Ga", 0.6667, 0.8333, 0.478], ["Ga", 0.5, 0.0, 0.478], ["Ga", 0.6667, 0.3333, 0.478], ["Ga", 0.8333, 0.6667, 0.478], ["Ga", 0.8333, 0.1667, 0.478], ["N", 0.1667, 0.6667, 0.4646], ["N", 0.3333, 1.0, 0.4646], ["N", 0.1667, 0.1667, 0.4646], ["N", 0.3333, 0.5, 0.4646], ["N", 0.5, 0.8333, 0.4646], ["N", 0.5, 0.3333, 0.4646], ["N", 0.6667, 0.6667, 0.4646], ["N", 0.8333, 1.0, 0.4646], ["N", 0.6667, 0.1667, 0.4646], ["N", 0.8333, 0.5, 0.4646], ["N", 0.0, 0.8333, 0.4646], ["N", 1.0, 0.3333, 0.4646], ["Ga", 0.1667, 0.6667, 0.4237], ["Ga", 0.3333, 1.0, 0.4237], ["Ga", 0.1667, 0.1667, 0.4237], ["Ga", 0.3333, 0.5, 0.4237], ["Ga", 0.5, 0.8333, 0.4237], ["Ga", 0.5, 0.3333, 0.4237], ["Ga", 0.6667, 0.6667, 0.4237], ["Ga", 0.8333, 1.0, 0.4237], ["Ga", 0.6667, 0.1667, 0.4237], ["Ga", 0.8333, 0.5, 0.4237], ["Ga", 0.0, 0.8333, 0.4237], ["Ga", 1.0, 0.3333, 0.4237], ["N", 0.0, 0.5, 0.4103], ["N", 0.1667, 0.8333, 0.4103], ["N", 0.0, 0.0, 0.4103], ["N", 0.1667, 0.3333, 0.4103], ["N", 0.3333, 0.6667, 0.4103], ["N", 0.3333, 0.1667, 0.4103], ["N", 0.5, 0.5, 0.4103], ["N", 0.6667, 0.8333, 0.4103], ["N", 0.5, 0.0, 0.4103], ["N", 0.6667, 0.3333, 0.4103], ["N", 0.8333, 0.6667, 0.4103], ["N", 0.8333, 0.1667, 0.4103], ["Ga", 0.0, 0.5, 0.3694], ["Ga", 0.1667, 0.8333, 0.3694], ["Ga", 0.0, 0.0, 0.3694], ["Ga", 0.1667, 0.3333, 0.3694], ["Ga", 0.3333, 0.6667, 0.3694], ["Ga", 0.3333, 0.1667, 0.3694], ["Ga", 0.5, 0.5, 0.3694], ["Ga", 0.6667, 0.8333, 0.3694], ["Ga", 0.5, 0.0, 0.3694], ["Ga", 0.6667, 0.3333, 0.3694], ["Ga", 0.8333, 0.6667, 0.3694], ["Ga", 0.8333, 0.1667, 0.3694], ["N", 0.1667, 0.6667, 0.356], ["N", 0.3333, 1.0, 0.356], ["N", 0.1667, 0.1667, 0.356], ["N", 0.3333, 0.5, 0.356], ["N", 0.5, 0.8333, 0.356], ["N", 0.5, 0.3333, 0.356], ["N", 0.6667, 0.6667, 0.356], ["N", 0.8333, 1.0, 0.356], ["N", 0.6667, 0.1667, 0.356], ["N", 0.8333, 0.5, 0.356], ["N", 0.0, 0.8333, 0.356], ["N", 1.0, 0.3333, 0.356], ["H", 0.3333, 1.0, 0.3347], ["H", 0.1667, 0.1667, 0.3347], ["H", 0.3333, 0.5, 0.3347], ["H", 0.5, 0.8333, 0.3347], ["H", 0.6667, 0.6667, 0.3347], ["H", 0.6667, 0.1667, 0.3347], ["H", 0.8333, 0.5, 0.3347], ["H", 0.0, 0.8333, 0.3347], ["H", 1.0, 0.3333, 0.3347], ["Ga", 0.9958, 0.501, 0.002], ["Ga", 0.1645, 0.8332, 0.0008], ["Ga", 0.996, 0.0022, 0.0003], ["Ga", 0.1748, 0.3369, 0.9968], ["Ga", 0.3264, 0.6645, 0.0003], ["Ga", 0.3292, 0.1632, 0.9948], ["Ga", 0.5057, 0.4983, 0.9994], ["Ga", 0.6633, 0.8322, 0.0018], ["Ga", 0.4921, 0.9961, 0.0015], ["Ga", 0.6669, 0.3344, 0.0025], ["Ga", 0.8345, 0.6691, 0.0016], ["Ga", 0.8271, 0.1598, 0.999], ["N", 0.1655, 0.6662, 0.0151], ["N", 0.33, 0.0018, 0.0131], ["N", 0.169, 0.1706, 0.0117], ["N", 0.3373, 0.5025, 0.012], ["N", 0.492, 0.8296, 0.0139], ["N", 0.4951, 0.3263, 0.0132], ["N", 0.6657, 0.6681, 0.0142], ["N", 0.8283, 0.0003, 0.0146], ["N", 0.6639, 0.1642, 0.0133], ["N", 0.8309, 0.5001, 0.0157], ["N", 0.0002, 0.8374, 0.0135], ["N", 0.9999, 0.3293, 0.0102], ["Ga", 0.1673, 0.6673, 0.055], ["Ga", 0.3327, 0.0014, 0.0538], ["Ga", 0.1684, 0.168, 0.053], ["Ga", 0.3341, 0.5004, 0.0536], ["Ga", 0.4984, 0.8324, 0.0545], ["Ga", 0.4981, 0.3314, 0.0538], ["Ga", 0.6662, 0.6665, 0.0545], ["Ga", 0.8329, 0.0004, 0.0547], ["Ga", 0.6666, 0.1664, 0.0544], ["Ga", 0.833, 0.5004, 0.0554], ["Ga", 0.0001, 0.8341, 0.0543], ["Ga", 0.0005, 0.332, 0.0532], ["N", 0.0, 0.5, 0.0677], ["N", 0.1667, 0.8333, 0.0677], ["N", 0.0, 0.0, 0.0677], ["N", 0.1667, 0.3333, 0.0677], ["N", 0.3333, 0.6667, 0.0677], ["N", 0.3333, 0.1667, 0.0677], ["N", 0.5, 0.5, 0.0677], ["N", 0.6667, 0.8333, 0.0677], ["N", 0.5, 0.0, 0.0677], ["N", 0.6667, 0.3333, 0.0677], ["N", 0.8333, 0.6667, 0.0677], ["N", 0.8333, 0.1667, 0.0677], ["Ga", 0.0, 0.5, 0.1086], ["Ga", 0.1667, 0.8333, 0.1086], ["Ga", 0.0, 0.0, 0.1086], ["Ga", 0.1667, 0.3333, 0.1086], ["Ga", 0.3333, 0.6667, 0.1086], ["Ga", 0.3333, 0.1667, 0.1086], ["Ga", 0.5, 0.5, 0.1086], ["Ga", 0.6667, 0.8333, 0.1086], ["Ga", 0.5, 0.0, 0.1086], ["Ga", 0.6667, 0.3333, 0.1086], ["Ga", 0.8333, 0.6667, 0.1086], ["Ga", 0.8333, 0.1667, 0.1086], ["N", 0.1667, 0.6667, 0.122], ["N", 0.3333, 1.0, 0.122], ["N", 0.1667, 0.1667, 0.122], ["N", 0.3333, 0.5, 0.122], ["N", 0.5, 0.8333, 0.122], ["N", 0.5, 0.3333, 0.122], ["N", 0.6667, 0.6667, 0.122], ["N", 0.8333, 1.0, 0.122], ["N", 0.6667, 0.1667, 0.122], ["N", 0.8333, 0.5, 0.122], ["N", 0.0, 0.8333, 0.122], ["N", 1.0, 0.3333, 0.122], ["Ga", 0.1667, 0.6667, 0.1629], ["Ga", 0.3333, 1.0, 0.1629], ["Ga", 0.1667, 0.1667, 0.1629], ["Ga", 0.3333, 0.5, 0.1629], ["Ga", 0.5, 0.8333, 0.1629], ["Ga", 0.5, 0.3333, 0.1629], ["Ga", 0.6667, 0.6667, 0.1629], ["Ga", 0.8333, 1.0, 0.1629], ["Ga", 0.6667, 0.1667, 0.1629], ["Ga", 0.8333, 0.5, 0.1629], ["Ga", 0.0, 0.8333, 0.1629], ["Ga", 1.0, 0.3333, 0.1629], ["N", 0.0, 0.5, 0.1763], ["N", 0.1667, 0.8333, 0.1763], ["N", 0.0, 0.0, 0.1763], ["N", 0.1667, 0.3333, 0.1763], ["N", 0.3333, 0.6667, 0.1763], ["N", 0.3333, 0.1667, 0.1763], ["N", 0.5, 0.5, 0.1763], ["N", 0.6667, 0.8333, 0.1763], ["N", 0.5, 0.0, 0.1763], ["N", 0.6667, 0.3333, 0.1763], ["N", 0.8333, 0.6667, 0.1763], ["N", 0.8333, 0.1667, 0.1763], ["Ga", 0.0, 0.5, 0.2172], ["Ga", 0.1667, 0.8333, 0.2172], ["Ga", 0.0, 0.0, 0.2172], ["Ga", 0.1667, 0.3333, 0.2172], ["Ga", 0.3333, 0.6667, 0.2172], ["Ga", 0.3333, 0.1667, 0.2172], ["Ga", 0.5, 0.5, 0.2172], ["Ga", 0.6667, 0.8333, 0.2172], ["Ga", 0.5, 0.0, 0.2172], ["Ga", 0.6667, 0.3333, 0.2172], ["Ga", 0.8333, 0.6667, 0.2172], ["Ga", 0.8333, 0.1667, 0.2172], ["N", 0.1667, 0.6667, 0.2306], ["N", 0.3333, 1.0, 0.2306], ["N", 0.1667, 0.1667, 0.2306], ["N", 0.3333, 0.5, 0.2306], ["N", 0.5, 0.8333, 0.2306], ["N", 0.5, 0.3333, 0.2306], ["N", 0.6667, 0.6667, 0.2306], ["N", 0.8333, 1.0, 0.2306], ["N", 0.6667, 0.1667, 0.2306], ["N", 0.8333, 0.5, 0.2306], ["N", 0.0, 0.8333, 0.2306], ["N", 1.0, 0.3333, 0.2306], ["H", 0.3333, 1.0, 0.2519], ["H", 0.1667, 0.1667, 0.2519], ["H", 0.3333, 0.5, 0.2519], ["H", 0.5, 0.8333, 0.2519], ["H", 0.6667, 0.6667, 0.2519], ["H", 0.6667, 0.1667, 0.2519], ["H", 0.8333, 0.5, 0.2519], ["H", 0.0, 0.8333, 0.2519], ["H", 1.0, 0.3333, 0.2519], ["O", 0.7157, 0.5554, 0.8072], ["Ga", 0.7938, 0.0129, 0.7097], ["O", 0.0304, 0.8817, 0.7624], ["Ga", 0.8616, 0.5184, 0.7965], ["N", 0.3743, 0.7903, 0.6781], ["Ga", 0.2226, 0.1504, 0.8047], ["O", 0.8102, 0.4884, 0.6759], ["Si", 0.2141, 0.6835, 0.6925], ["O", 0.8247, 0.6547, 0.9641], ["O", 0.0875, 0.1862, 0.9168], ["O", 0.1593, 0.2201, 0.774], ["Ga", 0.9882, 0.1871, 0.7955], ["Si", 0.8672, 0.8032, 0.8834], ["O", 0.32, 0.2139, 0.6234], ["Ga", 0.8699, 0.9312, 0.655], ["Si", 0.7424, 0.2676, 0.9395], ["Ga", 0.5512, 0.7536, 0.903], ["O", 0.9267, 0.9221, 0.8589], ["N", 0.3132, 0.1417, 0.955], ["Ga", 0.7497, 0.512, 0.8483], ["O", 0.1562, 0.5696, 0.8536], ["O", 0.7064, 0.5051, 0.9184], ["Si", 0.6917, 0.0784, 0.6492], ["O", 0.728, 0.8089, 0.6224], ["Ga", 0.8172, 0.2959, 0.7426], ["Si", 0.6928, 0.6818, 0.794], ["O", 0.668, 0.3127, 0.7271], ["Ga", 0.4984, 0.3395, 0.6408], ["Ga", 0.508, 0.2012, 0.7481], ["O", 0.219, 0.669, 0.7254], ["O", 0.8957, 0.3365, 0.9286], ["O", 0.227, 0.7936, 0.7809], ["Ga", 0.112, 0.3903, 0.7129], ["O", 0.4038, 0.279, 0.7554], ["O", 0.6015, 0.8432, 0.7185], ["Si", 0.8892, 0.816, 0.7431], ["O", 0.7406, 0.1314, 0.9588], ["O", 0.1651, 0.3376, 0.6243], ["O", 0.4, 0.758, 0.8788], ["N", 0.8958, 0.2559, 0.8728], ["Ga", 0.5756, 0.3478, 0.9], ["O", 0.7907, 0.3422, 0.7796], ["Ga", 0.1447, 0.6094, 0.7602], ["N", 0.0275, 0.8101, 0.8184], ["O", 0.6838, 0.1863, 0.6703], ["O", 0.3845, 0.5283, 0.861], ["O", 0.2349, 0.8743, 0.6241], ["Si", 0.9385, 0.8965, 0.826], ["Ga", 0.407, 0.3727, 0.8598], ["Ga", 0.8292, 0.4705, 0.6382], ["O", 0.1591, 0.5107, 0.681], ["O", 0.0002, 0.5334, 0.9654], ["Si", 0.7151, 0.1926, 0.798], ["O", 0.7894, 0.6088, 0.623], ["Ga", 0.1329, 0.8306, 0.9048], ["O", 0.1992, 0.2289, 0.6695], ["Si", 0.3235, 0.6272, 0.8532], ["O", 0.6042, 0.9319, 0.9164], ["Ga", 0.9835, 0.3904, 0.8436], ["O", 0.3892, 0.7192, 0.8247], ["O", 0.2601, 0.3941, 0.7295], ["O", 0.7991, 0.1147, 0.7881], ["Si", 0.098, 0.129, 0.6954], ["O", 0.2535, 0.0122, 0.7918], ["O", 0.9644, 0.0343, 0.9651], ["O", 0.8829, 0.9499, 0.732], ["O", 0.6461, 0.8558, 0.9649], ["Si", 0.4177, 0.6941, 0.7921], ["O", 0.7116, 0.2163, 0.8303], ["O", 0.8846, 0.6757, 0.8694], ["O", 0.5312, 0.6414, 0.793], ["O", 0.5349, 0.5112, 0.6245], ["Ga", 0.5557, 0.9418, 0.7415], ["O", 0.7126, 0.3662, 0.9633], ["N", 0.6012, 0.2043, 0.9181], ["O", 0.1783, 0.4606, 0.9122], ["Ga", 0.3884, 0.9625, 0.7804], ["O", 0.0332, 0.0553, 0.6263], ["Si", 0.1271, 0.6617, 0.9503], ["N", 0.7298, 0.9698, 0.67], ["Si", 0.1741, 0.2022, 0.6369], ["O", 0.1903, 0.1356, 0.7219], ["Ga", 0.0075, 0.3031, 0.9052], ["O", 0.002, 0.4163, 0.7384], ["Ga", 0.5448, 0.7892, 0.6819], ["Ga", 0.6576, 0.3184, 0.6883], ["Ga", 0.2744, 0.2589, 0.9319], ["Ga", 0.4269, 0.0841, 0.9365], ["O", 0.5571, 0.1366, 0.7843], ["Ga", 0.3484, 0.8312, 0.6424], ["Si", 0.6182, 0.9655, 0.9491], ["O", 0.5657, 0.6542, 0.6649], ["O", 0.3047, 0.6491, 0.6251], ["Si", 0.2561, 0.2629, 0.7451], ["O", 0.5501, 0.4794, 0.9636], ["O", 0.6482, 0.3268, 0.6238], ["O", 0.998, 0.1989, 0.7019], ["O", 0.482, 0.9761, 0.9616], ["N", 0.9891, 0.8666, 0.9098], ["O", 0.2653, 0.6329, 0.9591], ["O", 0.0982, 0.7152, 0.6792], ["Ga", 0.0081, 0.0088, 0.9314], ["O", 0.0213, 0.0525, 0.8119], ["O", 0.2562, 0.3885, 0.9581], ["Si", 0.6996, 0.5148, 0.951], ["O", 0.2899, 0.2501, 0.8349], ["O", 0.1713, 0.8137, 0.9632], ["O", 0.8118, 0.1457, 0.6254], ["O", 0.0439, 0.3491, 0.812], ["O", 0.4456, 0.6132, 0.9266], ["O", 0.7557, 0.7165, 0.7631], ["O", 0.71, 0.7635, 0.8911], ["Si", 0.3783, 0.8999, 0.8789], ["Ga", 0.7023, 0.1637, 0.8671], ["N", 0.989, 0.4833, 0.6248], ["O", 0.7319, 0.1083, 0.7329], ["Si", 0.1009, 0.8314, 0.7859], ["O", 0.5164, 0.0245, 0.8657], ["O", 0.2778, 0.5818, 0.7768], ["O", 0.1128, 0.6682, 0.9174], ["O", 0.4912, 0.8555, 0.7773], ["O", 0.3859, 0.3099, 0.9008], ["O", 0.4308, 0.0104, 0.7409], ["O", 0.8907, 0.7098, 0.7207], ["O", 0.0087, 0.9801, 0.6811], ["O", 0.5383, 0.9837, 0.6295], ["O", 0.7787, 0.8161, 0.8143], ["Si", 0.6787, 0.6618, 0.6417], ["Ga", 0.9222, 0.6843, 0.6859], ["Si", 0.2877, 0.5244, 0.9369], ["N", 0.5834, 0.3863, 0.8622], ["Ga", 0.1445, 0.496, 0.6416], ["O", 0.3344, 0.9432, 0.9093], ["O", 0.9965, 0.6353, 0.7732], ["N", 0.9089, 0.5092, 0.8339], ["Ga", 0.052, 0.6942, 0.8453], ["O", 0.5, 0.312, 0.6769], ["O", 0.8224, 0.7451, 0.6634], ["O", 0.2135, 0.8363, 0.8669]]}, "definitions": "The barrier for holes is the channel's valence edge less the insulator's, and that for electrons is the insulator's conduction edge less the channel's. By our own rule, the glass's valence edge passes over one filled level for every 20 anions, which in oxides usually puts it 0.2 to 0.7 eV under the highest, and with nitrogen can put it further. Its conduction edge passes over up to as many empty levels that are spread over fewer than ten atoms.", "run_times": ["r²SCAN and HSE06 on the channel's crystal (4 atoms): 11 s on 16 vCPUs (Intel Xeon).", "melt, quench and vibrations of the glass with PET-MAD, 6 runs (118 atoms): 1,770 to 1,941 s each on 4 vCPUs (Intel Xeon).", "r²SCAN relaxation of the glass in the DFT code, 6 runs (118 atoms): 139 to 835 s each on 16 vCPUs (AMD EPYC).", "levels of the glass in the DFT code, once with HSE06 and twice with dielectric-dependent PBE0, 6 runs (118 atoms): 294 to 612 s each on 16 vCPUs (AMD EPYC).", "melt and quench of the insulator on the channel with PET-MAD, 10 runs (307 atoms): 700 to 2,262 s each on 16 vCPUs (AMD EPYC, Intel Xeon).", "r²SCAN relaxation of the stack in the DFT code, 10 runs (397 atoms): 352 to 1,038 s each on 16 vCPUs (AMD EPYC)."]}